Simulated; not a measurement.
{"kind": "the pinning of a ferroelectric domain wall by a point defect", "material": "AlN", "phase": "wurtzite (P6₃mc), whose non-polar parent has flat hexagonal layers. That phase is assumed, and needn't be the stable one, nor switch in practice", "condition": "on its own relaxed lattice", "wall": "180° wall on (21-30), an IDB* with a kink every 2½ cells, whose step moves those kinks", "defect": "Gd in place of Al, neutral", "site": "at (0.333, 0.667, 0) of the non-polar parent's cell", "method": "Plane-wave PAW DFT at 0 K, with no applied field and no zero-point energy, in our DFT code, whose builds are named with the runs below. The main method is r²SCAN+rVV10, on whose forces the structures were relaxed. The periodic cell has 216 sites and two walls, and is 27 Å long. Its vectors are held at the clean cell's, midway through a step. The defect repeats every 8.2 Å along the wall, one to 82 Å², and every energy is for that area. One wall was put at 8 places, 1.0 Å apart. At each, the defect began on its own site, wherever the switching had carried that, and its diffusion wasn't searched. Deep in a domain the defect lies 8.5 Å or more from either wall. Each time DFT relaxed it, the learned potential PET-MAD then relaxed 11 shaken copies, and DFT tried the lowest other forms that it found, and those from the wall's other places, if any. A wall's stated distance leaves out any slide or lean of under a fifth of a step. At its lowest place, the host's moves and any empty site count from a clean cell whose wall lies only about there, which can shift them by 0.1 Å or more. A climbing elastic band joins each place to the next. It began on the clean wall's path, and on another too where PET-MAD found a lower one from other orders of the moving rows. The values in r²SCAN, PBEsol, LDA and HSE06 are single points on the main method's structures, stretched to each one's own lattice, which tend to agree better than separate relaxations would. Our DFT code's energies are on a shifted 2×2×1 k-mesh, at a cutoff of 540 eV (510 in HSE06). Its search for lower electronic states was on for each of those points, which were closed shells, without spin. Gd's 4f shell is held in the core, as in a 3+ ion.", "numerical_checks": "For 55 cases in AlN, GaN and ZnO, a cell of 1.5 or 2 times the area, with longer columns, changed 54 bindings by 0.012 eV on average (7% of their mean size, and 0.15 eV at most, though some under 0.04 eV rose by half or more), and one by 0.22 eV, or 46% (GaN's N vacancy with a charge of +3, which took another form in the wider cell). But the barrier through the defect, less the clean wall's, fell in 46 of the 47 that have one, on average by about 100% of its mean size, and in nine enough to change its sign. For three defects in PbTiO₃, at 2.25 times the area, those two changes were 27% and 87%. For six at HfO₂'s Pbca wall, at twice the area, they were 7% and 104%, and for a charged vacancy the second changed sign. At another of HfO₂'s (010) walls three bindings fell by 8 to 38%, most for a charged vacancy that had held the wall partway through a step. So barriers, and such bindings, hold only for the cell that is named. Other walls of fluorites, and the niobates, hadn't been compared so. In 16 cases VASP's bindings on the same structures differed by 4% on average. Three times as many shaken copies changed none of 15 defects in AlN, HfO₂ and PbTiO₃ by over 1 meV, but shakes can miss a lower form altogether. Only fluorites can have had such starts, and the method says if they did. ", "series": ["The 180° wall on (21-30), an IDB* with a kink every 2½ cells, whose step moves those kinks, in AlN, on its own relaxed lattice, with a defect at (0.333, 0.667, 0) of the non-polar parent's cell, in a supercell of 216 sites, changing the defect", "The 180° wall on (21-30), an IDB* with a kink every 2½ cells, whose step moves those kinks, in AlN, with Gd in place of Al, neutral, at (0.333, 0.667, 0) of the non-polar parent's cell, changing the cell's width"], "lab_check": "No measured barrier or binding energy was found, nor any directly measured wall energy, so those are unchecked. The main method met five of six marks on walls' structure and gap, which were set beforehand. At GaN's (10-10) wall one domain's Ga layers lie 7.5 pm along c from the other's N layers, against a measured 8 ± 1 (7% less), and the wall expands by 4.7 pm, against 0 ± 4, which is the miss (1.7% of the planes' spacing; Labat et al., doi:10.1021/acsnano.5b03857). That plane is lower than (11-20), as is seen. The gap there is unchanged within 0.4%, where luminescence suggests a fall of 0.55% (arXiv:1607.04036). That met its mark only barely, so small changes of a gap shouldn't be trusted. In GaN with 31% Sc, the steps between facing columns are 2% larger for the metals, and 15% smaller for N, than those imaged in a film that its authors modelled at that share (arXiv:2312.08645).", "doubts": ["Some of these results are doubtful; see the notes after them."], "frame": "The wall lies in the xy plane, with the domain A above it and B below, and a step moves it upwards, so that B grows. From the non-polar parent, A's cations are shifted against its anions towards +x, and B's towards −x, and at a 90° wall both towards +z as well. A row is a line of atoms along x.", "meanings": "The binding energy is how far the lowest of the wall's places lies below the defect deep in the domain that it prefers. It's about zero or negative for a defect that repels the wall. The highest climb is the largest rise from any place to a later one as the wall passes, where steps beyond those calculated are taken to have the clean barrier.", "binding_energy_eV": {"r²SCAN+rVV10": 0.058, "r²SCAN": 0.058, "PBEsol": 0.044, "LDA": 0.046, "HSE06": 0.053}, "energy_deep_in_B_less_that_deep_in_A_eV": {"r²SCAN+rVV10": 0.0, "r²SCAN": 0.0, "PBEsol": 0.0, "LDA": 0.0, "HSE06": 0.0}, "clean_wall's_barrier_eV": {"r²SCAN+rVV10": 1.025, "r²SCAN": 1.027, "PBEsol": 0.94, "LDA": 0.976, "HSE06": 1.011}, "barrier_of_the_step_through_the_defect_upwards_and_downwards_eV": {"r²SCAN+rVV10": [0.791, 0.83], "r²SCAN": [0.802, 0.84], "PBEsol": [0.72, 0.756], "LDA": [0.746, 0.783], "HSE06": [0.787, 0.827]}, "highest_climb_to_pass_the_defect_upwards_and_downwards_eV": {"r²SCAN+rVV10": [1.202, 1.174], "r²SCAN": [1.207, 1.179], "PBEsol": [1.083, 1.073], "LDA": [1.125, 1.112], "HSE06": [1.173, 1.155]}, "agreement": "The methods agree on the sign of the defect's binding energy to the wall, and span 24% of the largest value. The methods agree on the sign of the barrier of the step through the defect, as the mean of its two directions, less the clean wall's, and span 6% of the largest value. The methods agree on the sign of the highest climb to pass the defect, in the harder direction, less the clean wall's barrier, and span 21% of the largest value.", "as_the_wall_passes": {"states": ["defect deep in A", "wall 3.4 Å below the defect", "top of band 1", "wall 2.4 Å below the defect", "top of band 2", "wall 1.4 Å below the defect", "top of band 3", "wall 0.3 Å below the defect", "top of band 4", "wall 0.7 Å above the defect", "top of band 5", "wall 1.7 Å above the defect", "top of band 6", "wall 2.7 Å above the defect", "top of band 7", "wall 3.7 Å above the defect", "defect deep in B"], "energies_eV": {"r²SCAN+rVV10": [0.0, -0.058, 1.003, 0.066, 1.144, -0.021, 1.008, 0.046, 0.837, 0.006, 1.114, 0.087, 1.137, 0.088, 1.073, -0.03, 0.0], "r²SCAN": [0.0, -0.058, 1.001, 0.064, 1.149, -0.012, 1.019, 0.055, 0.857, 0.016, 1.118, 0.086, 1.137, 0.086, 1.075, -0.03, 0.0], "PBEsol": [0.0, -0.044, 0.925, 0.056, 1.029, -0.044, 0.898, 0.008, 0.728, -0.028, 0.993, 0.069, 1.038, 0.072, 0.976, -0.024, 0.0], "LDA": [0.0, -0.046, 0.962, 0.059, 1.068, -0.044, 0.935, 0.01, 0.756, -0.027, 1.034, 0.074, 1.078, 0.076, 1.015, -0.025, 0.0], "HSE06": [0.0, -0.053, 0.986, 0.06, 1.12, -0.035, 0.981, 0.029, 0.816, -0.011, 1.082, 0.078, 1.119, 0.08, 1.05, -0.028, 0.0]}}, "in_r²SCAN+rVV10": {"clean_wall_energy_mJ_per_m2": 292, "single_domain": {"lattice_Å": {"a": 3.104, "c": 4.973}, "change_of_polarisation_as_the_wall_passes_by_Berry_phases_µC_per_cm2": 269.7}, "deep_in_A": {"Gd in place of Al": {"distances_to_the_nearest_counter_ions_Å": [2.18, 2.19, 2.19, 2.23, 2.93], "Bader_charge": 1.86}, "furthest_move_of_a_host_atom": "N, by 0.33 Å"}, "deep_in_B": {"Gd in place of Al": {"distances_to_the_nearest_counter_ions_Å": [2.18, 2.19, 2.19, 2.23, 2.93], "Bader_charge": 1.86}, "furthest_move_of_a_host_atom": "N, by 0.33 Å"}, "at_the_lowest_of_the_wall's_places": {"Gd in place of Al": {"distances_to_the_nearest_counter_ions_Å": [2.18, 2.19, 2.2, 2.23, 2.93], "Bader_charge": 1.86}, "furthest_move_of_a_host_atom": "N, by 0.36 Å"}}, "from_the_last_filled_level_to_the_first_empty_one_on_the_k-mesh_deep_in_A_deep_in_B_and_at_the_lowest_place_eV": {"r²SCAN+rVV10": [5.45, 5.45, 5.43], "HSE06": [6.26, 6.26, 6.24], "with_the_walls_and_no_defect": {"r²SCAN+rVV10": 5.59, "HSE06": 6.35}}, "structure_in_r²SCAN+rVV10": {"about": "The atoms within 3.9 Å of the defect at the lowest of the wall's places, in Å from it.", "atoms": ["Gd 0.000 0.000 0.000", "N -0.625 -1.336 1.611", "N -0.621 2.055 0.424", "N -0.647 -0.659 -1.995", "N 2.230 0.008 0.021", "N -2.927 0.007 0.021", "Al -2.480 -0.600 -1.764", "Al -2.477 1.840 0.386", "Al -2.478 -1.210 1.446", "Al 0.043 -2.345 -2.075", "Al 0.044 0.614 -3.108", "Al 0.054 -2.976 1.106", "Al 0.060 3.025 -1.000", "Al 0.063 2.390 2.113", "Al 2.632 -0.588 -1.712", "Al 2.630 1.793 0.373", "Al 2.628 -1.179 1.404", "Al 0.061 -0.620 3.166", "N -0.519 -3.429 -0.662", "N -0.506 2.342 -2.666", "N 1.976 -2.320 -2.005", "N 1.970 0.588 -3.021", "N -0.515 1.163 3.432", "N 1.957 2.946 -0.984", "N 1.961 -2.921 1.055", "N 1.969 2.347 2.060", "N 1.969 -0.591 3.084"]}, "notes_on_the_results": {"doubts": ["The lowest place is at an end of the range, so a deeper one may lie beyond it."]}, "run_times": ["r²SCAN+rVV10 relaxation of the unit cell in our DFT code, with starts or steps proposed by the learned potential PET-MAD, and its Berry phases (4 atoms): 26 s on 8 vCPUs (AMD EPYC).", "r²SCAN+rVV10 relaxations and elastic bands of a clean wall in our DFT code, with starts or steps proposed by the learned potential PET-MAD (108 atoms): 710 s on 8 vCPUs (AMD EPYC).", "r²SCAN+rVV10 single points in our DFT code, with a search for lower electronic states, 2 runs (108 to 216 atoms): 142 to 404 s each on 8 vCPUs (AMD EPYC).", "r²SCAN+rVV10 relaxations and elastic bands of the clean wall in the defect's cell, in our DFT code, with starts or steps proposed by the learned potential PET-MAD (216 atoms): 2,170 s on 16 vCPUs (AMD EPYC).", "r²SCAN+rVV10 relaxations of the defect with the wall at one place, in our DFT code, with starts or steps proposed by the learned potential PET-MAD, 10 runs (216 atoms): 147 to 237 s each on 16 vCPUs (AMD EPYC, Intel Xeon).", "r²SCAN+rVV10 relaxations in our DFT code, where the defect's forms at the wall's places differed, from each other's: 10 s on 16 vCPUs (AMD EPYC).", "r²SCAN+rVV10 elastic bands of one step of the wall, in our DFT code, with starts or steps proposed by the learned potential PET-MAD, 7 runs (216 atoms): 612 to 1,455 s each on 16 vCPUs (AMD EPYC).", "r²SCAN relaxation of the unit cell in our DFT code, with starts or steps proposed by the learned potential PET-MAD, and its Berry phases (4 atoms): 22 s on 8 vCPUs (AMD EPYC).", "r²SCAN single points in our DFT code, with a search for lower electronic states (216 atoms): 356 s on 8 vCPUs (AMD EPYC).", "PBEsol relaxation of the unit cell in our DFT code, with starts or steps proposed by the learned potential PET-MAD, and its Berry phases (4 atoms): 20 s on 8 vCPUs (AMD EPYC).", "PBEsol single points in our DFT code, with a search for lower electronic states (216 atoms): 223 s on 8 vCPUs (AMD EPYC).", "LDA relaxation of the unit cell in our DFT code, with starts or steps proposed by the learned potential PET-MAD, and its Berry phases (4 atoms): 17 s on 8 vCPUs (AMD EPYC).", "LDA single points in our DFT code, with a search for lower electronic states (216 atoms): 212 s on 8 vCPUs (AMD EPYC).", "HSE06 relaxation of the unit cell in our DFT code, with starts or steps proposed by the learned potential PET-MAD (4 atoms): 19 s on 8 vCPUs (AMD EPYC).", "HSE06 single points in our DFT code, with a search for lower electronic states, 2 runs (216 atoms): 95 to 194 s each on one H200.", "r²SCAN+rVV10 single points in our DFT code, with a search for lower electronic states (216 atoms): 1,266 s on 16 vCPUs (AMD EPYC).", "r²SCAN single points in our DFT code, with a search for lower electronic states (216 atoms): 950 s on 16 vCPUs (AMD EPYC).", "PBEsol single points in our DFT code, with a search for lower electronic states (216 atoms): 899 s on 16 vCPUs (AMD EPYC).", "LDA single points in our DFT code, with a search for lower electronic states (216 atoms): 861 s on 16 vCPUs (AMD EPYC)."]}